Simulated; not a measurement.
{"formula": "LaGe", "space_group": "Cmcm", "property": "magnetic moments under pressure", "method": {"name": "r²SCAN, from cells of slightly less and more volume with the shape and atoms relaxed, at 0 K", "program": "dft", "known_error": "In our tests of r²SCAN on three strongly magnetic metals, the net moment's fall with pressure was within 12% of the measured one in two of them, but three times too small in YFe₂, and in 29 crystals whose d ln m/d ln V was 1 or more, another meta-GGA found no magnetic order in half, and typically differed by a factor of two in the rest."}, "notes": ["The remaining notes are on the crystal's structure and ground state.", "A crystal with this formula and space group has been made, but this one began from another, predicted structure, and needn't have the same arrangement of atoms."], "caution": "The crystal's structure or ground state is in some doubt; see the notes after the results.", "structure": {"cell": {"a": 4.578, "b": 11.439, "c": 4.13}, "sites": [["La", "4c", 0, 0.1404, 0.25], ["Ge", "4c", 0, 0.4254, 0.25]], "relaxed_in": "r²SCAN", "starting_structure": "a calculated one from the Alexandria database"}, "values": {"log_moment_slope_with_log_volume": -0.02, "hydrostatic_bulk_modulus_GPa": 66.1}, "ground_state": {"method": "r²SCAN", "program": "dft", "energy_above_hull_meV_per_atom": 11, "magnetic_order": "antiferromagnetic"}, "notes_on_the_results": {"notes": ["With 2% less and more volume (steps of 0.02 in ln V), and the shape and atoms relaxed, in the same magnetic order, the pressure changes by +1.38 and −1.27 GPa, which is a bulk modulus of 66.1 GPa. Each 1% of volume changes a by 0.26%, b by 0.34% and c by 0.40%.", "The integral of the spin density's size, which is 0.22 μB per atom, changes by +0.04% when squeezed and by −0.06% when stretched, so d ln m/d ln V is −0.02.", "The remaining notes are on the crystal's structure and ground state.", "The crystal lies 11 meV per atom above another structure of this formula, a measured one (COD 7222537) in space group Cmcm too but with its atoms arranged differently.", "Only some starts reach its moments, and DFT often gives such a metal moments that the real one lacks, so this one's may not be real."]}, "run_times": {"this_property": ["r²SCAN relaxation in a fixed cell, 6 runs (8 atoms, 432 k-points, spin-polarised): from 8 s (1 step) to 51 s (3 steps) on 16 vCPUs, summing to 2.6 min."]}}